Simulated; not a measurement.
{"formula": "Sc12MoC7", "space_group": "R-3", "property": "electric field gradients and quadrupole couplings", "method": {"name": "r²SCAN", "program": "dft", "known_error": "In our tests on 74 crystals, 83 quadrupole couplings of various elements lay typically 10% from the measured ones, and within 25% four times in five, though small ones can be far off."}, "notes": ["The gradients are for atoms at rest. Vzz is the tensor's principal value of largest size. A coupling is the size of eQVzz/h, for the isotope's tabulated quadrupole moment Q (Stone, IAEA, INDC(NDS)-0833, 2021). A site's number counts its element's sites in the structure's order."], "caution": "Some of these results are doubtful; see the notes after them.", "structure": {"cell": {"a": 11.832, "c": 8.038}, "sites": [["Sc", "18f", 0.0301, 0.4428, 0.6571], ["Sc", "18f", 0.0485, 0.8809, 0.3249], ["Mo", "3a", 0, 0, 0], ["C", "3b", 0, 0, 0.5], ["C", "18f", 0.0491, 0.8714, 0.8385]], "relaxed_in": "r²SCAN", "starting_structure": "a calculated one from the Alexandria database"}, "values": {"sites": {"Sc1": {"Vzz_1e21_V_per_m2": 7.05, "asymmetry": 0.72, "Vzz_axis": "at 87° to its shortest bond (to C)", "isotope": "45Sc", "quadrupole_coupling_size_MHz": 37.5, "highest_NQR_line_MHz": 7.59}, "Sc2": {"Vzz_1e21_V_per_m2": -1.46, "asymmetry": 0.77, "Vzz_axis": "at 33° to its shortest bond (to C)", "isotope": "45Sc", "quadrupole_coupling_size_MHz": 7.74, "highest_NQR_line_MHz": 1.55}, "Mo": {"Vzz_1e21_V_per_m2": -2.9, "asymmetry": 0.0, "isotope": "95Mo", "quadrupole_coupling_size_MHz": 1.54, "highest_NQR_line_MHz": 0.462}, "C1": {"Vzz_1e21_V_per_m2": -0.72, "asymmetry": 0.0}, "C2": {"Vzz_1e21_V_per_m2": -0.71, "asymmetry": 0.67}}}, "ground_state": {"method": "r²SCAN", "program": "dft", "energy_above_hull_meV_per_atom": 38, "magnetic_order": "none"}, "notes_on_the_results": {"notes": ["At Mo, C1 and C2, a coarser mesh of k-points may change the gradient by up to a quarter, or by 0.04 × 10²¹ V/m² where it is small."]}, "run_times": {"this_property": ["r²SCAN single point with electric field gradients, 2 runs (20 atoms): 13 s (7×7×7 k-mesh) and 21 s (9×9×9 k-mesh) on 16 vCPUs (AMD EPYC)."]}}